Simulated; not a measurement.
{"formula": "C6H6Cl2HgN2O", "space_group": "P-1", "property": "orbital make-up of the electronic states", "method": {"name": "r²SCAN+rVV10, with Löwdin's projections of the states", "program": "our DFT code", "known_error": "In our tests on 61 crystals, our DFT code and VASP agreed within 0.05 eV on a centre and 1 point on a share nine times in ten, but another choice of orbitals often changes a share by 10 to 60% of itself, and typically moves a centre by 0.1 eV, or by 0.3 for an early metal's d and 0.7 for a metal's p."}, "notes": ["Our DFT code projects the states on free atoms' orbitals, made orthogonal by Löwdin's method, and our own script averages over energy, so counts and shares are approximate.", "A shell's centre is the mean energy of the middle 80% of its filled states, over all its element's atoms, and its marks are the means around their 10% and 90% points. Its count includes its share of the bonds, so a formally empty shell has one too.", "Energies are from the valence-band top, and states are counted down to −12 eV, or −17 for Hg 5d. A shell may have gaps between its marks, so its centre is a mean and needn't be a level. Weight in a distant band can pull a mark far out, and the centre too.", "The shares of the highest filled and the lowest empty state are means over any states that are degenerate with them. Those within 0.3 eV can differ, since a flatter band nearby can outweigh that state.", "The rest of the states lies in shells that aren't named, such as most elements' outer s, or in no orbital, as between the atoms. Most metals' empty p shells aren't projected on, so their neighbours' counts and shares take in part of that weight.", "These states are calculated without spin–orbit coupling, which would split Hg 5d.", "The remaining notes are on the crystal's structure and ground state.", "In a crystal of molecules, the gap in r²SCAN+rVV10 was typically 35 to 45% narrower than by G₀W₀ in our tests."], "caution": "Some of these results are doubtful; see the notes after them.", "values": {"filled_shells": {"Hg 5d": {"electrons_per_atom": 9.9, "centre_eV": -5.08, "lower_mark_eV": -5.7, "upper_mark_eV": -2.9}, "C 2p": {"electrons_per_atom": 2.8, "centre_eV": -4.83, "lower_mark_eV": -9.8, "upper_mark_eV": -1.1}, "O 2p": {"electrons_per_atom": 4.5, "centre_eV": -4.71, "lower_mark_eV": -8.8, "upper_mark_eV": -0.6}, "N 2p": {"electrons_per_atom": 3.4, "centre_eV": -4.32, "lower_mark_eV": -9.0, "upper_mark_eV": -0.6}, "H 1s": {"electrons_per_atom": 0.6, "centre_eV": -5.88, "lower_mark_eV": -10.1, "upper_mark_eV": -2.8}, "Cl 3p": {"electrons_per_atom": 5.6, "centre_eV": -1.32, "lower_mark_eV": -3.8, "upper_mark_eV": -0.4}}, "shares_within_0.3_eV_of_the_valence_band_top_percent": {"C 2p": 43, "O 2p": 19, "Cl 3p": 18, "N 2p": 16, "Hg 5d": 3, "the rest": 2}, "shares_within_0.3_eV_of_the_conduction_band_bottom_percent": {"C 2p": 52, "N 2p": 36, "O 2p": 5, "Cl 3p": 1, "the rest": 5}, "shares_of_the_highest_filled_state_percent": {"C 2p": 45, "O 2p": 22, "N 2p": 17, "Cl 3p": 11, "Hg 5d": 2, "the rest": 2}, "shares_of_the_lowest_empty_state_percent": {"C 2p": 50, "N 2p": 38, "O 2p": 5, "Cl 3p": 1, "the rest": 5}}, "structure": {"cell": {"a": 3.782, "b": 8.684, "c": 13.838, "alpha": 107.13, "beta": 95.27, "gamma": 95.51}, "sites": [["Hg", "2i", 0.19, 0.4785, 0.253], ["C", "2i", 0.0567, 0.9072, 0.8717], ["C", "2i", 0.1533, 0.0924, 0.2219], ["C", "2i", 0.2116, 0.9454, 0.2376], ["C", "2i", 0.4114, 0.9473, 0.3274], ["C", "2i", 0.4742, 0.2376, 0.378], ["C", "2i", 0.4589, 0.9045, 0.6007], ["O", "2i", 0.3082, 0.7826, 0.9748], ["N", "2i", 0.1202, 0.7715, 0.8834], ["N", "2i", 0.2884, 0.236, 0.2911], ["H", "2i", 0.1026, 0.8321, 0.1799], ["H", "2i", 0.1591, 0.0227, 0.929], ["H", "2i", 0.2999, 0.8957, 0.5296], ["H", "2i", 0.3563, 0.6704, 0.9668], ["H", "2i", 0.4215, 0.6442, 0.5689], ["H", "2i", 0.468, 0.8347, 0.3406], ["Cl", "2i", 0.1233, 0.38, 0.6059], ["Cl", "2i", 0.5295, 0.5678, 0.1313]], "relaxed_in": "r²SCAN+rVV10", "starting_structure": "a measured one from the Crystallography Open Database"}, "ground_state": {"method": "r²SCAN+rVV10", "program": "our DFT code", "energy_above_hull_meV_per_atom": 329, "magnetic_order": "none"}, "notes_on_the_results": {"notes": ["What a shell has below the lowest energy that is counted, as in the 2s bands of N, O and F, is left out, so its count can be short. That limit may run through a band here, so the marks and centres of H 1s may depend on it."]}, "run_times": {"this_property": ["Our DFT code, r²SCAN+rVV10 single point with density of states (36 atoms, 63 k-points, 525-point k-mesh for the density of states): 2.8 min on 16 vCPUs (Intel Xeon)."]}}